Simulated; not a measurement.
{"property": "core-level binding energies and their shifts (XPS)", "surface": "α-cristobalite SiO₂(101) with 4.9 single silanols per nm²", "species": "What this step leaves on the surface.", "step": "Co-reactant's ligand exchange, on α-cristobalite SiO₂(101) with 4.9 single silanols per nm²: first HfCp(NMe₂)₃ binds at O–H and loses NMe₂ as HNMe₂; then H₂O replaces the grafted group's NMe₂ with OH, releasing HNMe₂; and in this step H₂O replaces the grafted group's NMe₂ with OH, releasing HNMe₂", "equation": "O–Hf(C₅H₅)(NMe₂)(OH)* + H₂O → O–Hf(C₅H₅)(OH)₂* + HNMe₂", "notation": "A star marks what is bound to the surface. The atoms before a grafted atom count the surface's hydrogens that its ligands have taken, and it may be bonded to more. Cp is cyclopentadienyl and NMe₂ is dimethylamido.", "molecules": ["HfCp(NMe₂)₃, (cyclopentadienyl)tris(dimethylamido)hafnium", "H₂O, water", "HNMe₂, dimethylamine"], "structure_from": "r²SCAN+rVV10 in our DFT code relaxed it, after a search with a learned potential. In that functional the step's energy is -0.58 eV, where a negative one is downhill. That doesn't show that the step occurs, and the product may have lower forms.", "series": ["Core levels after a step on α-cristobalite SiO₂(101) with 4.9 single silanols per nm²: first M(C₅H₅)(NMe₂)₃ binds at O–H and loses NMe₂ as HNMe₂; then H₂O replaces the grafted group's NMe₂ with OH, releasing HNMe₂; and in this step H₂O replaces the grafted group's NMe₂ with OH, releasing HNMe₂, changing the central atom M", "Core levels after a step on α-cristobalite SiO₂(101) with 4.9 single silanols per nm²: first a precursor of Hf binds at O–H and loses NMe₂ as HNMe₂; then H₂O replaces the grafted group's NMe₂ with OH, releasing HNMe₂; and in this step H₂O replaces the grafted group's NMe₂ with OH, releasing HNMe₂, changing the rest of the precursor", "Core levels after a step on α-cristobalite SiO₂(101) with 4.9 single silanols per nm²: H₂O replaces one NMe₂ of grafted HfCp(NMe₂)₃ after another, changing the number of ligands already replaced"], "slab": "The slab was cut from the bulk crystal, with two sheets of tetrahedra. Its lowest layers are held at the bulk's places, and their cut bonds are capped with H. Its top was annealed with the learned potential PET-MAD-S 1.6, and r²SCAN+rVV10 then chose among several forms. Here its cell has 66 O, 32 Si, 22 H, Hf and 5 C in all, on 1.63 nm², which makes 0.61 of the added species per nm².", "definition": "A binding energy is the energy that takes one electron out of that atom's core shell, with the other electrons relaxed and the nuclei held, as in the main line of an X-ray photoelectron spectrum (XPS). It counts from the clean face's vacuum level, with the substrate's own lines held where they are on the clean face, as spectra are aligned in practice. A measured spectrum counts from the sample's Fermi level, and so lies several eV lower, so it's the distances between the lines here, the substrate's included, that compare with one. A shift is this line less the other, so that a positive one is a higher binding energy. Its initial-state part is the change in the depth of the shell's Kohn–Sham level without a hole, and its final-state part is the rest, which is negative where the hole is better screened. Satellites, multiplets and vibrations are left out.", "method": "Plane-wave PAW DFT in VASP 6.6.1, in r²SCAN, HSE06 and PBEsol, all on that one structure, with a cutoff of 450 eV, real-space projectors, Gaussian smearing of 0.05 eV, the Γ point, and the Coulomb kernel cut off across the vacuum. The PAW files are O, Si_GW, H, Hf_sv_GW and C. Each energy is the difference of two self-consistent total energies, with and without the hole (ΔSCF). The hole is spherical and has no spin, and the rest of the core is frozen. The runs have no spin. The electron leaves the slab. Our own classical correction turns the thin slab, with a hole in every cell, into a thick solid with one hole. It treats the hole as a charge in a layered dielectric (after Komsa and Pasquarello, Phys. Rev. Lett. 110, 095505, 2013), whose permittivity is the slab's own answer to a field in r²SCAN. With a hole the bands' fillings are held, with few or no empty bands, so VASP's warnings of too few bands and of their order are expected. The energy is minimised until a step gains under 3 meV, or for at most 16 steps (twice, if those still gain over 30), in PBEsol from the ground state's orbitals, and then in each other functional from the last one's. That aims at the state which grows out of the ground state, though where the hole pulls an empty level down, electrons can drift into it. Charges are Bader's, from critic2, and count the hole's own. They're only a rough guide to a shift, since a hole makes its atom's basin swell, and the border between two atoms of one element moves easily. So a species' gain of Bader electrons overstates what the hole draws from the slab, most of all where its atom is bonded to the surface. A bond here is a distance within about 0.4 Å of the sum of two covalent radii.", "scale": "The calculation gives only differences, so each functional is made to match one measured line of each element, which no shift depends on: Hf 4f7/2 at 14.2 eV from the Fermi level in hafnium (as given by the X-Ray Data Booklet), with HSE06 made to match r²SCAN on HfCl4 gas instead; O 1s at 539.9 eV in H2O gas (as given by Ozaki et al., 2016); C 1s at 290.84 eV in CH4 gas (as given by Wang and Chong, 2025); Si 2p3/2 at 107.1 eV in SiH4 gas (our estimate from the 107.3 eV that Ozaki et al., 2016 give for Si 2p, which we take for the doublet's centre). ", "known_errors": "Our lab check was on OH, water and small molecules on oxides, half of them on TiO₂. r²SCAN missed 14 measured shifts between two lines of one element in one sample by 0.30 eV on average, or 11% of their mean size (HSE06 by 0.31 eV and PBEsol by 0.29 eV), and by 1.1 at most, and had the right sign in 14 of the 14 of 0.2 eV or more. It missed 4 distances between lines of unlike elements by 0.34 eV on average, or 0.16% (HSE06 by 0.26 eV and PBEsol by 0.53 eV), and by 0.5 at most. That met our own marks. It had no case like this one, with such a species on this sort of substrate, so these values' errors may be larger. A transition metal's own line in a compound is less sure: r²SCAN missed 6 measured shifts of Ti, Cr, Fe and Co between gases by 0.45 eV on average, or 18% (HSE06 by 0.30 eV). The scale of Hf is set in a metallic crystal, and carries over to other materials less well. On such scales r²SCAN's binding energies of gases were off from measurements by -0.1 to +0.1 eV for Sn, -1.2 to -0.3 eV for Ti, -1.1 to -0.3 eV for Cr, +0.3 to +0.4 eV for Fe and +0.2 to +0.9 eV for Co (at most 0.3%), and no other element was tested. A distance between such a line and another element's has that error too, and shifts between like compounds should be surer. On the molecules by which we chose the PAW files, r²SCAN's shifts differed on average from those of all-electron PySCF, whose whole core relaxes, by 0.04 eV for Hf (2%; 3 molecules; 0.25 eV in the final-state part alone), 0.03 eV for O (2%; 8 molecules; 0.05 eV in the final-state part alone), 0.05 eV for C (1%; 10 molecules; 0.03 eV in the final-state part alone) and 0.18 eV for Si (7%; 6 molecules; 0.11 eV in the final-state part alone). In tests on a few insulators and semiconductors, a line moved by 0.03 eV on average and 0.16 at most with the holes twice as far apart, at the same coverage (21 holes, in PBEsol); by 0.03 eV on average and 0.10 at most with a thicker slab (9 holes, in PBEsol); by 0.01 eV on average and 0.08 at most with a finer k-mesh (15 holes, in PBEsol); by 0.03 eV on average and 0.13 at most with a cutoff of 600 eV and exact projectors (9 holes, in r²SCAN). Between our thin slabs of one compound, the distance of the substrate's own lines from each other varies by up to about 0.4 eV (0.7 in SrTiO₃). No shift of a surface species from a free molecule was checked against measurements, and such a one also has the error of the face's vacuum level. The lines are for this coverage, and include the field of the species in the other cells. In three PBEsol tests outside metals, a quarter of the coverage moved a line by 0.14 to 0.37 eV, or 14 to 27% of the species' change to the vacuum level. A line also depends on its structure: bonds 0.02 Å shorter moved one molecule's Hf 4f by 0.22 eV.", "substrate": {"about": "Its own lines are of a hole on one atom near the clean slab's middle, which is only 4 Å under its outermost atoms, moved by their initial-state shifts to the mean of that element's atoms there.", "binding_energy_eV": {"Si 2p3/2": {"r²SCAN": 108.64, "HSE06": 108.69, "PBEsol": 108.4}, "O 1s": {"r²SCAN": 537.97, "HSE06": 537.95, "PBEsol": 537.94}}, "electronic_permittivity_in_the_slab's_middle_in_r²SCAN": 2.2, "change_of_the_vacuum_level_from_the_clean_face's_in_r²SCAN_eV": -0.44}, "lines": [{"line": "Hf 4f7/2", "atom": "Hf1", "which_is": "Hf in C5H7HfO2, bonded to 2 O and 5 C, and to O of the surface", "atoms_like_it_with_itself": 1, "bond_lengths_ang": {"O": [1.94, 1.98], "C": [2.5, 2.51, 2.51, 2.52, 2.52], "surface O": [1.94]}, "height_over_the_clean_face's_outermost_heavy_atom_ang": 1.4, "binding_energy_eV": {"r²SCAN": 22.38, "HSE06": 22.32, "PBEsol": 22.07}, "shifts": [{"from": "free HfCp(NMe2)3's Hf bonded to 3 N and 5 C", "eV": {"r²SCAN": 1.94, "HSE06": 1.94, "PBEsol": 1.9}, "initial-state_part_in_r²SCAN_eV": 1.93, "final-state_part_in_r²SCAN_eV": 0.01}], "in_r²SCAN": {"bader_charge_without_and_with_the_hole_e": [2.49, 2.56], "species'_gain_of_bader_electrons_with_the_hole": 0.24, "correction_for_the_hole's_images_already_included_eV": 2.24}}, {"line": "O 1s", "atom": "O2", "which_is": "O in C5H7HfO2, bonded to H and Hf", "atoms_like_it_with_itself": 2, "bond_lengths_ang": {"H": [0.97], "Hf": [1.98]}, "hydrogen_bonds": ["accepted from O, 1.84 Å from the H", "donated to O, 2.28 Å from the H"], "height_over_the_clean_face's_outermost_heavy_atom_ang": 1.5, "binding_energy_eV": {"r²SCAN": 537.36, "HSE06": 537.34, "PBEsol": 537.38}, "shifts": [{"from": "the substrate's own line", "eV": {"r²SCAN": -0.61, "HSE06": -0.61, "PBEsol": -0.56}, "initial-state_part_in_r²SCAN_eV": -0.4, "final-state_part_in_r²SCAN_eV": -0.21}, {"from": "free H2O's O bonded to 2 H", "eV": {"r²SCAN": -2.54, "HSE06": -2.56, "PBEsol": -2.52}, "initial-state_part_in_r²SCAN_eV": 0.19, "final-state_part_in_r²SCAN_eV": -2.73}], "in_r²SCAN": {"bader_charge_without_and_with_the_hole_e": [-1.29, -0.8], "species'_gain_of_bader_electrons_with_the_hole": 0.15, "range_of_the_like_atoms'_initial-state_shifts_from_this_one_eV": [0.0, 0.26], "correction_for_the_hole's_images_already_included_eV": 2.22}}, {"line": "C 1s", "atom": "C3", "which_is": "C in C5H7HfO2, bonded to H, 2 C and Hf", "atoms_like_it_with_itself": 5, "bond_lengths_ang": {"H": [1.08], "C": [1.41, 1.42], "Hf": [2.51]}, "height_over_the_clean_face's_outermost_heavy_atom_ang": 2.9, "binding_energy_eV": {"r²SCAN": 290.51, "HSE06": 290.62, "PBEsol": 290.54}, "shifts": [{"from": "free HfCp(NMe2)3's C bonded to H, 2 C and Hf", "eV": {"r²SCAN": 0.58, "HSE06": 0.59, "PBEsol": 0.56}, "initial-state_part_in_r²SCAN_eV": 0.91, "final-state_part_in_r²SCAN_eV": -0.33}], "in_r²SCAN": {"bader_charge_without_and_with_the_hole_e": [-0.24, -1.3], "species'_gain_of_bader_electrons_with_the_hole": 0.1, "range_of_the_like_atoms'_initial-state_shifts_from_this_one_eV": [-0.01, 0.06], "correction_for_the_hole's_images_already_included_eV": 2.32}}, {"line": "O 1s", "atom": "O4", "which_is": "surface O bonded to Si, and to Hf of the species", "atoms_like_it_with_itself": 1, "bond_lengths_ang": {"Si": [1.6], "species Hf": [1.94]}, "height_over_the_clean_face's_outermost_heavy_atom_ang": -0.4, "binding_energy_eV": {"r²SCAN": 536.86, "HSE06": 536.84, "PBEsol": 536.91}, "shifts": [{"from": "the substrate's own line", "eV": {"r²SCAN": -1.11, "HSE06": -1.12, "PBEsol": -1.03}, "initial-state_part_in_r²SCAN_eV": -0.5, "final-state_part_in_r²SCAN_eV": -0.61}], "in_r²SCAN": {"bader_charge_without_and_with_the_hole_e": [-1.46, -0.83], "correction_for_the_hole's_images_already_included_eV": 2.1}}], "agreement_of_the_functionals": {"shifts_whose_sign_they_agree_on": 5, "shifts_whose_sign_they_disagree_on": 0, "their_mean_span": "0.05 eV, or 4% of the shifts' mean size"}, "clean_face's_top_atoms'_binding_energies_in_r²SCAN_eV": ["O bonded to H and Si, 0.3 Å deep: 538.52", "O bonded to 2 Si, 1.3 Å deep: 538.13", "O bonded to 2 Si, 1.9 Å deep: 538.04", "O bonded to 2 Si, 2.9 Å deep: 537.98"], "structure": {"about": "In Å, with z along the outward normal. The atoms with lines are numbered, and the rest of the species and the slab's nearest atoms follow.", "cell_ang": [[12.857, 0.0, 0.0], [-2.052, 12.692, 0.0], [0.0, 0.0, 23.0]], "atoms": ["Hf1 0.00 0.00 0.00", "O2 0.75 1.82 0.16", "C3 -1.92 0.61 1.49", "O4 -0.70 0.08 -1.81", "C -0.75 -1.29 2.01", "C -0.91 0.08 2.33", "C -2.39 -0.44 0.66", "C -1.67 -1.61 0.98", "H -0.04 -1.97 2.46", "H -0.34 0.63 3.06", "H -2.26 1.63 1.47", "H -3.15 -0.35 -0.11", "H -1.78 -2.58 0.50", "O 1.53 -1.16 -0.25", "H 1.92 -1.99 -0.55", "H 1.67 1.94 -0.12", "Si -0.66 -0.55 -3.28", "H 2.70 -0.08 -0.92", "H -0.20 3.07 -0.80", "O 3.21 -3.10 -1.62", "O 3.25 0.69 -1.19", "H 4.10 -2.95 -1.28", "O -0.01 0.52 -4.31", "O -2.14 -1.00 -3.75", "O 0.23 -1.91 -3.28", "O -0.82 3.65 -1.29", "O 1.93 1.95 -3.12", "O -4.57 -1.12 -2.70", "Si 3.31 1.20 -2.72", "O -3.44 1.22 -3.30", "Si 3.12 -3.70 -3.14", "Si 0.76 1.94 -4.25", "H -3.04 3.29 -1.41", "Si -3.60 -0.33 -3.74"]}, "run_times": ["the ground state of a slab in VASP, in PBEsol and then r²SCAN and then HSE06, with its answer to a field (126 atoms): 1,473 s on 16 vCPUs (AMD EPYC).", "a core hole of a slab in VASP, in PBEsol and then r²SCAN and then HSE06, 4 runs (126 atoms): 811 to 1,263 s each on 16 vCPUs (AMD EPYC)."]}